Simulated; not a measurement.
{"formula": "MgNiPt2O6", "space_group": "Cmmm", "property": "lattice thermal conductivity", "of": {"temperature_K": 300}, "method": {"name": "the phonons' Boltzmann equation with three-phonon, four-phonon and isotope scattering, and wave-like tunnelling between branches, on forces from r²SCAN+U", "program": "The DFT code, phono3py 4.13 and FourPhonon 1.3, with our own scripts for the force constants", "known_error": "In our test of r²SCAN near 300 K on 44 crystals that are bonded in three dimensions, it lay typically 13% above single crystals' measured values and 50% above polycrystals', and one in ten was off by a factor of 2."}, "notes": ["The conductivity is a mean over directions, for the perfect lattice as it is at 0 K, whether or not that survives to this temperature.", "The force constants were fitted to the forces in 128 randomly displaced supercells, with Born charges found by perturbation theory with r²SCAN+U.", "The strongest bonds set the cubic forces' share, which says little of a loosely held atom.", "The carriers' medians are weighted by the heat that each mode carries, and that of the free path needn't be the product of the other two. These medians follow whichever modes still carry the heat, so more scattering can raise them.", "Branches are counted from the lowest at each wavevector.", "The phonons' mesh has 910 wavevectors, and a listed mode's share of the heat is that of all its equivalent wavevectors together. The modes nearest Γ also stand for the longer waves that the mesh misses, so their shares, and those of the lowest frequencies, depend on the mesh.", "Tunnelling between branches is in the conductivity, and is left out of the shares of the heat and of the medians.", "The grains' walls are taken to scatter every phonon. The values by axis within one grain include tunnelling.", "The crystal is taken as perfectly ordered, and any mixing of its elements on one kind of site, as in a solid solution, would usually lower the conductivity, and greatly if their masses differ widely.", "An element's sites are numbered in the order in which the structure lists them.", "Wavevectors q are in the reciprocal axes of the conventional cell. After ≡ comes the shortest equivalent one.", "The values leave out spin–orbit coupling.", "The remaining notes are on the crystal's structure and ground state.", "In a compound of low-spin Fe, Co or Ni without moments, the gap in r²SCAN+U can be too wide as well as too narrow."], "values": {"conductivity_W_per_m_K": 31, "conductivity_by_axis_W_per_m_K": {"a": 29, "b": 22, "c": 42}, "isotopically_pure_conductivity_W_per_m_K": 32, "conductivity_in_100_nm_grains_W_per_m_K": 14, "conductivity_by_axis_within_one_100_nm_grain_W_per_m_K": {"a": 12, "b": 9.0, "c": 20}, "frequency_below_which_heat_is_carried_in_100_nm_grains_cm-1": {"50%": 113, "90%": 300}, "percent_of_heat_by_the_lowest_three_branches_in_100_nm_grains": 60, "lattice_thermal_diffusivity_mm2_per_s": 11, "isochoric_heat_capacity_MJ_per_m3_K": 2.78, "heat_carriers": {"median_free_path_nm": 140, "median_speed_km_per_s": 3.4, "median_lifetime_ps": 35, "percent_of_heat_capacity_that_carries_half_the_heat": 0.96}, "frequency_below_which_heat_is_carried_cm-1": {"50%": 70, "90%": 189}, "percent_of_heat_by_frequency_cm-1": {"0 to 50": 28, "50 to 100": 39, "100 to 150": 15, "150 to 200": 9, "200 to 250": 3, "250 to 300": 1, "over 300": 5}, "percent_of_heat_by_branch": {"1": 23, "2": 32, "3": 24, "4": 5, "5": 5, "6": 3, "7 to 30": 8}, "modes_that_carry_the_most_heat": [{"branch": 3, "at": "q = (0, 0, 1/13)", "equivalent_wavevectors": 2, "frequency_cm-1": 52, "speed_km_per_s": 6.3, "lifetime_ps": 170, "percent_of_heat": 4.1}, {"branch": 1, "at": "q = (1/7, 0, 0)", "equivalent_wavevectors": 2, "frequency_cm-1": 19, "speed_km_per_s": 2.8, "lifetime_ps": 940, "percent_of_heat": 3.5}, {"branch": 2, "at": "q = (0, 1/5, 1/13)", "equivalent_wavevectors": 4, "frequency_cm-1": 38, "speed_km_per_s": 3.7, "lifetime_ps": 260, "percent_of_heat": 3.4}, {"branch": 3, "at": "q = (1/7, 0, 1/13)", "equivalent_wavevectors": 4, "frequency_cm-1": 62, "speed_km_per_s": 5.8, "lifetime_ps": 100, "percent_of_heat": 3.0}, {"branch": 2, "at": "q = (0, 0, 1/13)", "equivalent_wavevectors": 2, "frequency_cm-1": 22, "speed_km_per_s": 2.8, "lifetime_ps": 650, "percent_of_heat": 3.0}, {"branch": 3, "at": "q = (0, 1/5, 0)", "equivalent_wavevectors": 2, "frequency_cm-1": 46, "speed_km_per_s": 6.6, "lifetime_ps": 130, "percent_of_heat": 2.8}, {"branch": 1, "at": "q = (1/7, 1/5, 1/13)", "equivalent_wavevectors": 8, "frequency_cm-1": 41, "speed_km_per_s": 3.5, "lifetime_ps": 93, "percent_of_heat": 1.8}, {"branch": 3, "at": "q = (1/7, 1/5, 1/13)", "equivalent_wavevectors": 8, "frequency_cm-1": 73, "speed_km_per_s": 5.5, "lifetime_ps": 33, "percent_of_heat": 1.6}], "heat_capacity_weighted_anharmonic_linewidth_percent_of_frequency": 1.3, "cubic_forces_at_classical_thermal_displacements_percent_of_harmonic": 12, "four_phonon_percent_of_heat_carrying_phonons_scattering": 10, "tunnelling_percent_of_conductivity": 1}, "structure": {"cell": {"a": 6.905, "b": 9.739, "c": 3.148}, "sites": [["Mg", "2a", 0, 0, 0], ["Ni", "2b", 0.5, 0, 0], ["Pt", "4f", 0.25, 0.25, 0.5], ["O", "4j", 0, 0.1436, 0.5], ["O", "8p", 0.1988, 0.3744, 0]], "relaxed_in": "r²SCAN+U (U = 2.4 eV on Ni)", "starting_structure": "a calculated one, made by putting other elements into a structure from the Materials Project or the Crystallography Open Database and relaxing it with the learned potential PET-OMat"}, "ground_state": {"method": "r²SCAN+U", "program": "dft", "energy_above_hull_meV_per_atom": 16, "magnetic_order": "none"}, "notes_on_the_results": {"notes": ["The conductivity would be 19% higher without four-phonon scattering, and unchanged in the relaxation-time approximation.", "Our own correction for the longest sound waves, which phono3py's mesh samples poorly, gives 14% of the conductivity.", "By the fitted force constants, the lowest optical mode at Γ is 123 cm⁻¹, moving the atoms mostly along c, with 90% of its kinetic energy on Pt and 10% on O (10% on O2); and the lowest mode of the waves that double the cell, at the zone-boundary point q = (1, 0, 0) ≡ (0, 1, 0), is 55 cm⁻¹, moving the atoms mostly along c, with 84% of its kinetic energy on Pt and 16% on O (13% on O2). A mode can be low because its atoms are heavy, so these shares needn't show which atom is held most loosely.", "A separate calculation of its harmonic spectrum, by frozen waves, found no imaginary mode at its own wavevectors."]}, "run_times": {"this_property": ["Drawing of randomly displaced supercells: 2 s on 4 vCPUs (AMD EPYC).", "r²SCAN+U single point, 98 runs: from 8 s (50 atoms, 12 k-points) to 23 s (50 atoms, 36 k-points) on 16 vCPUs (AMD EPYC), summing to 19 min.", "r²SCAN+U single point, 34 runs: from 16 s (30 atoms, 18 k-points) to 27 s (30 atoms, 3×3×3 k-mesh) on 4 vCPUs (AMD EPYC), summing to 12 min.", "r²SCAN+U DFPT permittivity and Born charges with their ground state (10 atoms, 144 k-points, further k-points of its own for the field's response): 28 s on 16 vCPUs (AMD EPYC).", "phono3py and FourPhonon, phonon Boltzmann transport with three-phonon scattering and randomly sampled four-phonon processes, after a fit of force constants to given forces (10 atoms, 910 three-phonon q-points): 3.0 min on 16 vCPUs (AMD EPYC).", "Together these used 6.7 vCPU-hours."]}}